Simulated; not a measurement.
{"formula": "ScRh3Zn2", "space_group": "P-3m1", "property": "optical response and colour of a metal", "method": {"name": "r²SCAN", "program": "dft", "known_error": "In our tests on 21 metals, its reflectance near 633 nm missed the measured one by 4 percentage points in the median, but by 19 to 28 in copper, TiN and AuAl₂, and in an earlier test by 38 in VN."}, "notes": ["The spectrum is that of independent particles, without local fields or spin–orbit coupling. The free electrons' damping isn't calculated, but taken as 0.1 eV. The transitions between bands are smeared by 0.1 eV, and their lifetimes, which would smooth peaks and dips, are left out.", "A reflectance is a flat surface's at normal incidence, and the colour is that of its mirror reflection in daylight. They and ε are means over polarisations. The film is free-standing and has that mean ε, and the sunlight is AM1.5G. The sphere is far smaller than the wavelength, and a value for a range is a mean over photon energy.", "The lowest plasmon is taken as the first energy at which ε₁ rises through zero with an ε₂ under 2, or under 5 if that zero is sharp. The strongest peak of energy loss can lie far higher. Over 8 eV ε₁ often grazes zero, so the plasmon can be many eV wide, and another zero could have counted. Its energy hasn't been tested against measurement."], "structure": {"cell": {"a": 4.335, "c": 5.247}, "sites": [["Sc", "1a", 0, 0, 0], ["Rh", "1b", 0, 0, 0.5], ["Rh", "2d", "1/3", "2/3", 0.1822], ["Zn", "2d", "1/3", "2/3", 0.6729]], "relaxed_in": "r²SCAN", "starting_structure": "a calculated one from the Alexandria database"}, "values": {"unscreened_plasma_energy_of_free_electrons_eV": 5.46, "least_unscreened_plasma_energy_over_polarisations_eV": 5.2, "polarisation_of_plasmon_and_onset": "none, as they are those of the mean ε", "lowest_plasmon_eV": 13.51, "interband_onset_eV": null, "reflectance_percent": {"450 nm": 46, "550 nm": 50, "633 nm": 52, "650 nm": 52}, "permittivity_at_633_nm": {"ε1": 0.24, "ε2": 18}, "interband_ε2": {"0.5 eV": 44, "0.75 eV": 30, "1 eV": 16, "1.25 eV": 13, "1.5 eV": 19, "2 eV": 17, "3 eV": 14, "5 eV": 9.1}, "colour_CIELAB": {"L*": 76, "a*": -1, "b*": 3, "C*": 3}, "sunlight_absorbed_by_an_opaque_piece_percent": 43, "daylight_through_a_10_nm_film_percent": 26, "width_of_hyperbolic_range_eV": 0.0, "absorption_of_a_small_sphere_in_water_um2_per_um3": {"400 to 700 nm": 16, "700 to 1350 nm": 7.0}, "mean_interband_ε2_from_800_to_2500_nm": 22}, "ground_state": {"method": "r²SCAN", "program": "dft", "energy_above_hull_meV_per_atom": 0, "magnetic_order": "none"}, "notes_on_the_results": {"notes": ["The free electrons' plasma energy is 5.46 eV (5.6 across c and 5.2 along c). The mean ε₁ first rises through zero at 1.35 eV, but with an ε₂ of 16 that is too damped to count as a plasmon. The lowest zero that is sharp, or has little loss, is the plasmon at 13.51 eV.", "Up to 8 eV, the mean ε₂ of the transitions between bands has local peaks of 20 at 1.6 eV and 14 at 4.2 eV. It is already over 1 at 0.3 eV, the lowest energy that is looked at, so no onset is given. A clear window, in which it stays under 1 just above the plasmon, is looked for only where the plasmon lies under 5 eV.", "At 633 nm, by axis, ε is 0.75 + 18i across c and −0.79 + 18i along c.", "Between 0.5 and 5 eV, a small sphere of it in water absorbs with its most prominent peak at 1.28 eV, where its cross-section for each volume is 9.0 μm² per μm³ and ε is −4.6 + 15i for the polarisation that absorbs most. By 5 eV that cross-section has risen further, to 59. The sphere's plasmon needs ε₁ near −3.5 and a small ε₂.", "From 2.54 eV to 3.38 eV, ε₁ is negative for one polarisation and positive for another, and that is the widest of several such stretches. But to count as hyperbolic it has to be larger in size than ε₂ in both, and no such range is 0.05 eV wide. Within that stretch it comes nearest at 3.08 eV, where ε is −1.7 + 13i across c and 4.3 + 12i along c."]}, "run_times": {"this_property": ["r²SCAN single point with independent-particle optics (6 atoms, 900 k-points, 91 bands, k·p interpolation between the k-points): 67 s on 4 vCPUs (AMD EPYC)."]}}